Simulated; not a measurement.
{"formula": "ScCoAl", "space_group": "Amm2", "property": "orbital make-up of the electronic states", "method": {"name": "r²SCAN, with Löwdin's projections of the states", "program": "our DFT code", "known_error": "In our tests on 61 crystals, our DFT code and VASP agreed within 0.05 eV on a centre and 1 point on a share nine times in ten, but another choice of orbitals often changes a share by 10 to 60% of itself, and typically moves a centre by 0.1 eV, or by 0.3 for an early metal's d and 0.7 for a metal's p."}, "notes": ["Our DFT code projects the states on free atoms' orbitals, made orthogonal by Löwdin's method, and our own script averages over energy, so counts and shares are approximate.", "A shell's centre is the mean energy of the middle 80% of its filled states, over all its element's atoms, and its marks are the means around their 10% and 90% points. Its count includes its share of the bonds, so a formally empty shell has one too.", "Energies are from the Fermi level, and states are counted down to −12 eV, or −17 for Sc 3d and Al 3p. A shell may have gaps between its marks, so its centre is a mean and needn't be a level. Weight in a distant band can pull a mark far out, and the centre too.", "Densities of states are of both spins, and are converged to about 5%, except beside narrow peaks and in dips. Those at the Fermi level are averaged over about 0.1 eV, so beside a steep edge they take in its tail.", "The rest of the states lies in shells that aren't named, such as most elements' outer s, or in no orbital, as between the atoms. Most metals' empty p shells aren't projected on, so their neighbours' counts and shares take in part of that weight.", "The d shell of Sc is wide enough to take in part of the neighbours' states, so its weight in the filled states and at the Fermi level can be too high.", "The remaining notes are on the crystal's structure and ground state.", "r²SCAN puts the magnetic metals Cr, Fe and Co too low in energy beside many of their compounds, so one that has been made can seem unstable, most of all where that element is among its competing phases.", "r²SCAN can give a metal moments that are too large, or that the real one lacks, and can choose the wrong order."], "caution": "The crystal's structure or ground state is in some doubt; see the notes after the results.", "values": {"filled_shells": {"Sc 3d": {"electrons_per_atom": 1.9, "centre_eV": -1.84, "lower_mark_eV": -4.6, "upper_mark_eV": -0.3}, "Co 3d": {"electrons_per_atom": 7.8, "centre_eV": -2.27, "lower_mark_eV": -3.8, "upper_mark_eV": -0.8}, "Al 3p": {"electrons_per_atom": 2.6, "centre_eV": -3.06, "lower_mark_eV": -6.6, "upper_mark_eV": -0.7}}, "states_at_the_fermi_level_per_eV_per_atom": 0.58, "mean_states_per_eV_per_atom_in_ranges_from_the_fermi_level": {"−1.5 to 0 eV": 0.85, "−0.3 to 0 eV": 0.64, "0 to 0.3 eV": 0.61, "0 to 1.5 eV": 0.93}, "shares_at_the_fermi_level_percent": {"Co 3d": 38, "Sc 3d": 36, "Al 3p": 15, "the rest": 11}, "states_at_the_fermi_level_per_eV_per_atom_of_its_element": {"Sc 3d": 0.63, "Co 3d": 0.66, "Al 3p": 0.27}}, "structure": {"cell": {"a": 8.352, "b": 5.112, "c": 8.742}, "sites": [["Sc", "4c", 0.1753, 0, 0], ["Sc", "4c", 0.3069, 0, 0.3353], ["Co", "2a", 0, 0, 0.4992], ["Co", "2b", 0.5, 0, 0.8341], ["Co", "4d", 0, 0.2362, 0.2583], ["Al", "4c", 0.2425, 0, 0.6773], ["Al", "4e", 0.5, 0.2456, 0.0785]], "relaxed_in": "r²SCAN", "starting_structure": "a calculated one from the Materials Project"}, "ground_state": {"method": "r²SCAN", "program": "our DFT code", "energy_above_hull_meV_per_atom": 37, "magnetic_order": "antiferromagnetic", "kind_of_order_is_decided_in_this_method": false}, "notes_on_the_results": {"notes": ["Within 1.5 eV of the Fermi level the density of states, per eV and atom and averaged over about 0.1 eV, is highest (1.35) at the lower end of that range. Within 1.5 eV of the Fermi level it is lowest (0.58) at the Fermi level.", "The remaining notes are on the crystal's structure and ground state.", "The magnetic order is undecided, since the lowest states are too close to rank with confidence.", "In its magnetic order, a distortion strains the crystal by up to 0.4% and shifts atoms by up to 0.02 Å, which is averaged out in the structure that is given."]}, "run_times": {"this_property": ["Our DFT code, r²SCAN single point with density of states (24 atoms, 192 k-points, 900-point k-mesh for the density of states, spin-polarised): 10 min on 16 vCPUs (AMD EPYC)."]}}